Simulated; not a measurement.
{"formula": "Ba3InSe4Br", "space_group": "I4/mcm", "property": "point defect", "of": {"defect": "Br on Se's site"}, "method": {"name": "HSE06 supercell at one k-point, with the atoms held where r²SCAN+rVV10 left them after a search in PBEsol, and corrected for its size", "program": "VASP 6.6.1, with our DFT code for the band gap and the permittivities, and pydefect 0.10.1 for the correction"}, "notes": ["Charges from +1 to −1 were calculated, in a supercell of 54 atoms whose images lie 9.7 Å apart. There, at one mean-value k-point, away from Γ, VASP relaxed twelve defect structures with PBEsol, and then, with r²SCAN+rVV10, the best at each charge that the defect held. A relaxation stops, often at its first step in the second functional, once it is predicted to gain under 4 meV more in the first or 8 meV in the second, and that gain is counted. One that runs out of steps may have up to 50 meV left. The size correction (after Kumagai and Oba) uses a static permittivity of 16 to 20 by axis.", "Only the nearest neighbours are listed, so longer bonds may be left out.", "The remaining notes are on the crystal's structure and ground state.", "The gap in r²SCAN+rVV10 is typically 20 to 30% too narrow, by our tests."], "caution": "Some of these results are doubtful; see the notes after them.", "values": {"host_band_gap_eV": 3.15, "stable_charges": [1, -1], "transition_levels": [{"charges": "+1/-1", "above_valence_band_eV": 2.44, "below_conduction_band_eV": 0.71}]}, "structure": {"cell": {"a": 8.663, "c": 14.992}, "sites": [["Ba", "4a", 0, 0, 0.25], ["Ba", "8h", 0.1506, 0.6506, 0], ["In", "4b", 0, 0.5, 0.25], ["Se", "16l", 0.1614, 0.6614, 0.3578], ["Br", "4c", 0, 0, 0]], "relaxed_in": "r²SCAN+rVV10", "starting_structure": "a calculated one from the Open Quantum Materials Database"}, "ground_state": {"method": "r²SCAN+rVV10", "program": "our DFT code", "energy_above_hull_meV_per_atom": 0, "magnetic_order": "none"}, "notes_on_the_results": {"notes": ["VASP then ran HSE06 on four of the defect's structures and on the perfect cell, with the atoms held. Those are the states that were stable in r²SCAN or might become so, and the hybrid hasn't tested any other charge. The valence-band top is the perfect cell's highest level, moved by r²SCAN's step from its k-point to the true top, and the gap of 3.1 eV is HSE06's by our DFT code.", "As the Fermi level rises through the gap, the defect's charge goes from +1 to −1. (+1/−1) lies 2.44 eV above the valence-band top and 0.71 eV below the conduction-band bottom. It takes more than one electron at once (negative U), and there the charge 0 lies 0.23 eV higher.", "Counting from the valence-band top, the study from r²SCAN+rVV10's energies, in the same gap, has (+1/0) at 2.40 eV; (0/−1) at 2.47 eV. That study's energy at a charge of 0 isn't plain r²SCAN's, whose self-interaction tends to spread a carrier. The trapped electron's energy is taken from its orbital, as calculated in the same structure without that carrier. Not all of that study's levels are settled.", "At a charge of +1, it has 1 In at 2.76 Å and 5 Ba at 3.24 to 3.79 Å, where Se had 1 In at 2.55 Å and 5 Ba at 3.14 to 3.63 Å. At a charge of −1, it has 1 In at 3.01 Å, 3 Ba at 3.09 to 3.20 Å and 1 Br at 3.39 Å, where Se had 1 In at 2.55 Å and 3 Ba at 3.14 to 3.44 Å (of which 1 Ba is now 4.27 Å away), and lies 1.3 Å off the site, and one In atom has moved 0.8 Å towards the defect's site.", "With self-interaction taken out, the study in r²SCAN traps an electron 0.75 eV from the conduction-band bottom, at a charge of 0. Methods can differ by half an eV or more on such a carrier, even on one structure.", "HSE06 often makes so wide a gap too narrow, by a few tenths of an eV or, in the widest, by over 2 eV, so levels may lie further from one edge or both than is given, and one just inside the true gap may be missed."], "on_the_method": {"known_error": "This sort of defect wasn't checked systematically, but donors' levels deeper than 0.1 eV were 0.3 eV from measured ones on average, and anion vacancies' 0.5 eV."}}, "run_times": {"this_property": ["Our DFT code, r²SCAN single point, 2 runs (18 atoms): 13 s (16 k-points) and 21 s (75 k-points) on 4 vCPUs (AMD EPYC).", "Our DFT code, r²SCAN single point with band energies (18 atoms, 16 k-points, bands at 37 k-points): 15 s on 16 vCPUs (AMD EPYC).", "Our DFT code, r²SCAN single point with band energies, 2 runs (18 atoms, 16 k-points): 19 s (bands at 6 k-points) and 26 s (bands at 13 k-points) on 4 vCPUs (AMD EPYC).", "Our DFT code, HSE06 single point with band energies (18 atoms, 16 k-points, bands at 2 k-points): 2.0 min on 16 vCPUs (Intel Xeon).", "Our DFT code, r²SCAN single point with band energies (18 atoms, 32 k-points, bands at 4 k-points): 9 s on 4 vCPUs (AMD EPYC).", "Our DFT code, r²SCAN DFPT Γ-point phonons, permittivity and Born charges with their ground state (18 atoms, 32 k-points, further k-points of its own for the field's response): 92 s on 16 vCPUs (Intel Xeon).", "pydefect, finite-size charge corrections, 17 runs: 1 to 3 s each on 4 vCPUs (AMD EPYC), summing to 41 s.", "Its runs, timed or not, include those on the perfect crystal, and the semilocal search for the defect's structures."]}}